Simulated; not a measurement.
{"formula": "Ag2Ni3F8", "space_group": "C2/m", "property": "refractive index and optical absorption", "method": {"name": "r²SCAN+U by independent particles, moved to HSE06's gap, without excitons, local fields, phonons or spin–orbit coupling", "program": "dft", "known_error": "We have no test on magnets, and in our tests on 54 other crystals with direct gaps over 1.2 eV, it missed the refractive index measured below the gap by 3% on average."}, "notes": ["In a magnet one shift for all transitions is crude, and those within an ion's own shell, which colour many such crystals, are missing.", "The onsets share the error of HSE06's gap. In our tests on 44 magnetic insulators of 3d metals, HSE06 missed the measured gap, mostly an edge of absorption, by 0.7 eV on average, and was usually too wide.", "The remaining notes are on the crystal's structure and ground state.", "In our tests on five chlorides and bromides, the gap in r²SCAN with a U was up to 1.5 eV too narrow. We have tested no fluoride, whose gap may be several eV too narrow.", "r²SCAN+U can choose the wrong magnetic order, or give one to a crystal that really has none."], "caution": "The crystal's structure or ground state is in some doubt; see the notes after the results.", "structure": {"cell": {"a": 11.56, "b": 6.119, "c": 5.25, "beta": 71.99}, "sites": [["Ag", "4i", 0.2733, 0, 0.1621], ["Ni", "2a", 0, 0, 0], ["Ni", "4h", 0, 0.2567, 0.5], ["F", "4i", 0.0946, 0, 0.5998], ["F", "4i", 0.3985, 0, 0.4399], ["F", "8j", 0.0989, 0.2242, 0.1148]], "relaxed_in": "r²SCAN+U (U = 2.4 eV on Ni)", "starting_structure": "a calculated one from the Alexandria database"}, "values": {"refractive_index_at_long_wavelengths": 1.57, "electronic_permittivity": 2.46, "refractive_index_at_589_nm": 1.58, "birefringence_at_long_wavelengths": 0.009, "birefringence_at_589_nm": 0.009, "abbe_number": 55, "onset_of_direct_absorption_at_1_per_μm_eV": 4.98, "onset_above_band_gap_eV": 0.87, "onset_of_direct_absorption_at_10_per_μm_eV": 5.82, "direct_absorption_at_589_nm_per_μm": 0, "efficiency_of_an_ideal_solar_cell_0.5_μm_thick_by_direct_absorption_percent": 0.0}, "ground_state": {"method": "r²SCAN+U", "program": "dft", "energy_above_hull_meV_per_atom": 45, "magnetic_order": "ferromagnetic", "kind_of_order_is_decided_in_this_method": false}, "notes_on_the_results": {"notes": ["Every transition is moved up by 1.59 eV, which makes the least direct gap 4.24 eV, as in HSE06. The band gap in HSE06 is 4.10 eV, and without phonons nothing is absorbed between the two.", "The transition across r²SCAN+U's least direct gap, at Γ, is forbidden or nearly so: its Kane energy 2|p|²/m is under 0.01 eV. No transition at that point up to 3.0 eV higher has a mean Kane energy of 1 eV.", "Direct absorption that is under 1 per μm, but can still matter in a thick piece, begins at the least direct gap of 4.24 eV.", "Some polarisation reaches 1 per μm at 4.86 eV, and at 5.08 eV all of them do, a spread of 0.22 eV. The first polarisation lies at 30° from a and the last at 19° from c, 82° apart.", "Up to 11 eV, the mean ε₂, smoothed, has peaks of 0.82 at 6.0 eV and 2.2 at 9.7 eV.", "The remaining notes are on the crystal's structure and ground state.", "The crystal's relaxation moved far from the starting structure.", "The magnetic order is undecided, since the lowest states are too close to rank with confidence.", "The gap depends on the order: in r²SCAN+U and on the same k-points, another state, with opposed spins and no net moment, has a gap that is 0.11 eV wider."]}, "run_times": {"this_property": ["HSE06 single point with band energies (13 atoms, 48 k-points, bands at 4 k-points, spin-polarised): 60 s on 16 vCPUs (AMD EPYC).", "r²SCAN+U single point with independent-particle optics, 2 runs (13 atoms, 216 k-points, spin-polarised): 42 s (1 k-point for the optics, 36 empty bands) and 8.9 min (54 empty bands) on 16 vCPUs (AMD EPYC).", "Together these used 2.8 vCPU-hours."]}}